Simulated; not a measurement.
{"formula": "Li2CaSiS4", "space_group": "I-42m", "property": "elastic stiffness", "method": {"name": "r²SCAN, from the stresses under strains of about 1% with the atoms relaxed, at 0 K", "program": "dft", "known_error": "In our tests of r²SCAN on semiconductors and insulators without moments, the bulk modulus was typically 6% from the measured one (167 crystals), and the shear modulus 4%, mostly too high (57)."}, "notes": ["The constants are the independent ones, in Voigt's notation, with x along a and y in the plane of a and b.", "The first three moduli are a polycrystal's, as Hill's means of Reuss's and Voigt's bounds, and they give the sound speeds and the Debye temperature. The hydrostatic bulk modulus is a single crystal's, in the limit of zero pressure. The minimum conductivity is Cahill's estimate of what vibrations alone would carry in the same solid fully disordered, at high temperature, and isn't the crystal's.", "An elastically stable crystal can still have unstable vibrations.", "The remaining notes are on the crystal's structure and ground state.", "The gap in r²SCAN is typically 20 to 30% too narrow, by our tests."], "structure": {"cell": {"a": 6.43, "c": 7.482}, "sites": [["Li", "4d", 0, 0.5, 0.25], ["Ca", "2a", 0, 0, 0], ["Si", "2b", 0, 0, 0.5], ["S", "8i", 0.1927, 0.1927, 0.339]], "relaxed_in": "r²SCAN", "starting_structure": "a calculated one, made by putting other elements into a structure from the Materials Project or the Crystallography Open Database and relaxing it with the learned potential PET-OMat"}, "values": {"bulk_modulus_GPa": 47.9, "shear_modulus_GPa": 24.8, "young_modulus_GPa": 63.5, "poisson_ratio": 0.28, "elastically_stable": true, "elastic_constants_GPa": {"C11": 92.7, "C12": 19.6, "C13": 38.3, "C33": 57.4, "C44": 30.0, "C66": 24.6}, "density_g_per_cm3": 2.26, "hydrostatic_bulk_modulus_GPa": 47.5, "bulk_modulus_bounds_GPa": [47.5, 48.4], "shear_modulus_bounds_GPa": [23.0, 26.7], "universal_anisotropy_index": 0.82, "bulk_over_shear_modulus": 1.93, "young_moduli_along_x_y_z_GPa": [66.6, 66.6, 31.3], "linear_compressibilities_along_x_y_z_per_TPa": [5.44, 5.44, 10.2], "longitudinal_sound_speed_km_per_s": 5.99, "transverse_sound_speed_km_per_s": 3.32, "mean_sound_speed_km_per_s": 3.7, "debye_temperature_K": 410, "minimum_lattice_thermal_conductivity_W_per_m_K": 0.98}, "ground_state": {"method": "r²SCAN", "program": "dft", "energy_above_hull_meV_per_atom": 9, "magnetic_order": "none"}, "run_times": {"this_property": ["r²SCAN relaxation in a fixed cell for the elastic constants, 5 runs (8 atoms, 5×5×5 k-mesh): from 12 s (3 steps) to 17 s (6 steps) on 4 vCPUs, summing to 70 s."]}}